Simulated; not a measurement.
{"formula": "Lu0.375Y0.625VO3", "space_group": "Pnma", "property": "random alloy", "of": {"alloy": "Lu1-xYxVO3", "x": 0.625}, "method": {"name": "r²SCAN+U (U = 1 eV on V) on a special quasirandom cell of 80 atoms, at 0 K and without the entropy of mixing; the gap is HSE06's without spin–orbit coupling, from that cell's highest filled level to its lowest empty one", "program": "The DFT code, and icet 4.0 for the arrangement", "known_error": "In our tests on seven magnetic oxides of Ti or V, HSE06's gap was 0.9 to 2.2 eV wider than the measured one."}, "notes": ["The gap is that of one small arrangement, whose outermost levels may lie on a few atoms, so it can differ in a larger cell.", "r²SCAN+U can choose the wrong magnetic order for an end member, or give one to a crystal that really has none."], "values": {"band_gap_eV": 2.43, "mixing_energy_meV_per_atom": 1.3, "interaction_parameter_eV_per_shared_site": 0.029, "formation_energy_eV_per_atom": -3.273, "net_spin_moment_μB_per_atom": 0.4, "mean_sizes_of_spin_moments_in_atomic_spheres_μB": {"V": 1.52}, "density_g_per_cm3": 6.55, "volume_Å3_per_atom": 11.16, "volume_above_vegards_law_percent": 0.0}, "structure": {"cell": {"a": 5.665, "b": 7.513, "c": 5.244}, "sites": [[{"Lu": 0.375, "Y": 0.625}, "4c", 0.0721, 0.25, 0.4798], ["V", "4a", 0, 0, 0], ["O", "4c", 0.4535, 0.25, 0.6184], ["O", "8d", 0.1881, 0.5587, 0.6936]], "relaxed_in": "r²SCAN+U", "starting_structure": "one between the relaxed LuVO3 and YVO3, both begun in the structure of LuVO3, which is a calculated one from the Materials Project"}, "ground_state": {"method": "r²SCAN+U", "program": "dft", "energy_above_hull_meV_per_atom": 1}, "notes_on_the_results": {"notes": ["The cell's spins were started in the ferromagnetic order that was found for YVO3, but any on Lu as they lie in LuVO3, with its ions' orbitals filled as in the end members. No other start was tried, so a lower state may exist, and a real alloy's spins may be disordered. The mixing energy is taken from each end member's own lowest state, which for LuVO3 is ferromagnetic.", "The structure is the supercell's average, in LuVO3's symmetry, and the atoms lie up to 0.04 Å from its sites. A learned potential took the relaxation's first steps, and DFT finished it.", "The formation energy is relative to hcp Lu (ferromagnetic in r²SCAN, unlike the real metal; the moments lower that metal by about 25 meV per Lu atom), hcp Y (ferromagnetic in r²SCAN, unlike the real metal; the moments lower that metal by about 40 meV per Y atom), V's fitted energy and O₂'s fitted energy."]}, "run_times": {"this_property": ["r²SCAN+U single point, 14 runs (20 atoms): from 8 s (24 k-points, spin-polarised, light settings) to 52 s (180 k-points, spin-polarised) on 4 vCPUs, summing to 6.1 min.", "r²SCAN+U single point, 17 runs (spin-polarised): from 15 s (20 atoms, 54 k-points, light settings) to 63 s (40 atoms, 96 k-points) on 16 vCPUs (AMD EPYC), summing to 8.3 min.", "r²SCAN+U search for the lowest filling of the orbitals, 4 runs (20 atoms, 18 k-points, spin-polarised, light settings): 44 s to 20 min each on 4 vCPUs, summing to 37 min.", "r²SCAN+U relaxation (20 atoms, 90 k-points, spin-polarised, 9 steps): 2.0 min on 4 vCPUs (AMD EPYC 9R45).", "r²SCAN+U relaxation, 2 runs (spin-polarised, 4 steps): 45 s (20 atoms, 192 k-points) and 65 s (40 atoms, 3×3×3 k-mesh) on 16 vCPUs (AMD EPYC).", "r²SCAN+U single point with band energies, 3 runs (20 atoms, 192 k-points, spin-polarised): from 30 s (bands at 7 k-points) to 2.5 min (bands at 74 k-points) on 4 vCPUs, summing to 4.3 min.", "The learned potential PET-OMat, first guess at the structure, which DFT may not use (20 atoms): 9 s on 4 vCPUs (Intel Xeon).", "r²SCAN+U single point, 10 runs (20 atoms): from 9 s (90 k-points, light settings) to 67 s (90 k-points, spin-polarised, light settings) on 4 vCPUs (AMD EPYC), summing to 6.9 min.", "r²SCAN+U single point, 24 runs (spin-polarised): from 17 s (20 atoms, 90 k-points, light settings) to 6.8 min (80 atoms, 48 k-points) on 16 vCPUs, summing to 29 min.", "r²SCAN+U relaxation, 4 runs (spin-polarised): from 31 s (20 atoms, 36 k-points, 8 steps) to 5.7 min (80 atoms, 3×3×3 k-mesh, 4 steps) on 16 vCPUs (AMD EPYC), summing to 8.1 min.", "r²SCAN+U single point with band energies, 5 runs (spin-polarised): from 15 s (20 atoms, 200 k-points, bands at 24 k-points) to 9.1 min (80 atoms, 48 k-points, bands at 38 k-points) on 16 vCPUs (AMD EPYC), summing to 26 min.", "The learned potential PET-OMat, relaxations of the shaken end members, with the choice of their supercell (80 atoms): 58 s on 4 vCPUs (AMD EPYC).", "icet and the learned potential PET-OMat, search for a special quasirandom structure, and its relaxation to start DFT from (80 atoms): 31 s on 4 vCPUs (Intel Xeon).", "r²SCAN+U relaxation, unconverged (80 atoms, 3×3×3 k-mesh, spin-polarised, 6 steps): 25 min on 16 vCPUs (AMD EPYC).", "HSE06 single point with band energies (80 atoms, 8 k-points, bands at 3 k-points, spin-polarised): 8.4 min on 32 vCPUs (AMD EPYC).", "Together these used 35 vCPU-hours.", "Its runs, timed or not, include those on its pure end members."]}}